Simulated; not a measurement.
{"formula": "NbBr4", "space_group": "C2/m", "property": "band gap under pressure", "method": {"name": "r²SCAN+rVV10, from cells of slightly less and more volume with the shape and atoms relaxed, at 0 K", "program": "dft", "known_error": "In our tests of r²SCAN on nine mostly stiff crystals without moments, the gap's dE/d ln V was on average 1.0 eV from the measured one and its dE/dP 7 meV per GPa, though a soft crystal's error per GPa can be many times that."}, "notes": ["Its molecules, chains or layers are only weakly bound to one another, so the modulus, and any slope per GPa, is rough."], "caution": "Some of these results are doubtful; see the notes after them.", "structure": {"cell": {"a": 12.381, "b": 7.158, "c": 8.668, "beta": 131.66}, "sites": [["Nb", "4g", 0, 0.2161, 0], ["Br", "4i", 0.2196, 0, 0.1794], ["Br", "4i", 0.3091, 0, 0.8431], ["Br", "8j", 0.0329, 0.2449, 0.3129]], "relaxed_in": "r²SCAN+rVV10", "starting_structure": "a measured one from the Crystallography Open Database"}, "values": {"gap_slope_with_pressure_meV_per_GPa": -44.6, "gap_slope_with_log_volume_eV": 0.74, "least_direct_gap_slope_with_log_volume_eV": 0.57, "hydrostatic_bulk_modulus_GPa": 16.6}, "ground_state": {"method": "r²SCAN+rVV10", "program": "dft", "energy_above_hull_meV_per_atom": 0, "band_gap_eV": 1.05, "magnetic_order": "none"}, "notes_on_the_results": {"notes": ["With 2% less and more volume (steps of 0.02 in ln V), and the shape and atoms relaxed, the pressure changes by +0.37 and −0.30 GPa, which is a bulk modulus of 16.6 GPa. Each 1% of volume changes a by 0.47%, b by 0.11% and c by 0.34%, and the angles too.", "The r²SCAN+rVV10 gap changes by −15 meV when squeezed and by +15 meV when stretched, so dE/d ln V is 0.74 eV and dE/dP is −44.6 meV per GPa.", "The least direct gap changes by −12 meV when squeezed and by +11 meV when stretched, so its dE/d ln V is 0.57 eV and its dE/dP is −34.4 meV per GPa.", "A slope of under 1 eV in the volume is within the method's error, so even its sign is unsure.", "The remaining notes are on the crystal's structure and ground state.", "At its size, the gap in r²SCAN+rVV10 is typically 20 to 40% too narrow, by our tests, and can be under half the real one."]}, "run_times": {"this_property": ["r²SCAN+rVV10 relaxation in a fixed cell, 7 runs (10 atoms, 135 k-points): from 8 s (1 step) to 36 s (6 steps) on 16 vCPUs (AMD EPYC), summing to 2.2 min.", "r²SCAN+rVV10 single point with band energies, 2 runs (10 atoms, 32 k-points, bands at 26 k-points): 10 to 11 s each on 4 vCPUs (AMD EPYC).", "r²SCAN+rVV10 single point with band energies (10 atoms, 32 k-points, bands at 53 k-points): 7 s on 16 vCPUs (AMD EPYC).", "Together these used 38 vCPU-minutes."]}}